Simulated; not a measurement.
{"formula": "LuMnF5", "space_group": "C2/c", "property": "relaxed structure and formation energy", "method": {"name": "r²SCAN+U (U = 1.7 eV on Mn)", "program": "dft", "known_error": "On oxides and halides with a U in our tests, it missed measured formation enthalpies by 0.03 eV per atom and volumes by 1% on average. Its competing phases and elements may have used any of our builds. Put on one zero, their energies agreed within 0.13 meV per atom in nine of ten, but about one magnetic run in fifty ended in another state."}, "notes": ["The hull is built from a list of measured and predicted phases of these elements, in the same method. Most of those were relaxed by a learned potential and then loosely by DFT, which in a few left the potential's cell as it was.", "The energies of the metals with a U, and of O₂, F₂ and Cl₂, each have a shift that is fitted to measured formation enthalpies.", "In our tests on fluorides of Cr and Co, the method favoured the metal's higher valence by about 0.2 eV per metal atom, which bears on the energy above the hull.", "A label such as F1 counts that element's sites, in the structure's order.", "The formation energy is relative to hcp Lu (ferromagnetic in r²SCAN, unlike the real metal; the moments lower that metal by about 25 meV per Lu atom), Mn's fitted energy and F₂'s fitted energy.", "Our list of phases has no other structure of this formula, so none was compared.", "In our tests on five chlorides and bromides, the gap in r²SCAN with a U was up to 1.5 eV too narrow. We have tested no fluoride, whose gap may be several eV too narrow.", "r²SCAN+U can choose the wrong magnetic order, or give one to a crystal that really has none."], "values": {"formation_energy_eV_per_atom": -3.676, "energy_above_hull_meV_per_atom": 108, "band_gap_eV": 4.26, "gap_is_direct": false, "least_direct_gap_eV": 4.27, "density_g_per_cm3": 4.95, "volume_Å3_per_atom": 15.57, "magnetic_order": "antiferromagnetic", "kind_of_order_is_decided_in_this_method": true, "net_moment_μB_per_formula_unit": 0.0, "dimensions_of_bonding": 3, "is_polar": false, "nearest_neighbours_Å": {"Mn–F": 2.01, "Lu–F": 2.11}, "neighbours": {"Lu": "6 F (2 at 2.11, 2 at 2.12 and 2 at 2.17 Å) [LuF₆ octahedron, angles 83 to 97°]", "Mn": "7 F (4 at 2.01 to 2.09, 1 at 2.36 and 2 at 2.78 Å) [distorted MnF₇ pentagonal bipyramid]", "F1": "2 Lu at 2.17 Å and 1 Mn at 2.36 Å", "F2": "2 Mn at 2.09 and 2.78 Å and 1 Lu at 2.12 Å", "F3": "1 Mn at 2.01 Å and 1 Lu at 2.11 Å"}, "shortest_distances_of_other_pairs_Å": {"Lu–Mn": 3.74}, "lowest_mixture_of_other_formulas": [{"formula": "LuF3", "space_group": "Pnma", "share_of_atoms": 0.571, "formation_energy_eV_per_atom": -4.408, "structure_is_by_analogy": true}, {"formula": "MnF2", "space_group": "P4_2/mnm", "share_of_atoms": 0.429, "formation_energy_eV_per_atom": -2.953, "structure_is_from": "the Materials Project"}], "energy_above_that_mixture_meV_per_atom": 108}, "structure": {"cell": {"a": 9.113, "b": 6.632, "c": 8.062, "beta": 116.55}, "sites": [["Lu", "4a", 0, 0, 0], ["Mn", "4e", 0, 0.4755, 0.25], ["F", "4e", 0, 0.1203, 0.25], ["F", "8f", 0.0289, 0.3073, 0.9502], ["F", "8f", 0.2546, 0.0522, 0.6432]], "relaxed_in": "r²SCAN+U (U = 1.7 eV on Mn)", "before_relaxation": {"source": "a calculated one from the Open Quantum Materials Database", "space_group": "C2/c", "cell": {"a": 8.457, "b": 6.186, "c": 7.254, "beta": 115.3}, "sites": [["Lu", "4a", 0, 0, 0], ["Mn", "4e", 0, 0.4618, 0.25], ["F", "4e", 0, 0.104, 0.25], ["F", "8f", 0.0327, 0.3041, 0.9661], ["F", "8f", 0.2459, 0.0515, 0.6386]]}}, "notes_on_the_results": {"notes": ["DFT reaches this structure both by itself and after a learned potential has taken the relaxation's first steps. No distortion of lower symmetry was looked for, except any that an order of spins or orbitals brings, so the crystal may be unstable against one.", "Through its 6 F, Lu shares edges with 2 Mn, and corners with 2 Lu (Lu–F–Lu 137°) and 4 Mn. Through its 7 F, Mn shares edges with 2 Lu and 2 Mn, and corners with 4 Lu.", "Occupations of the d shells' natural orbitals, out of 1 for each spin, with U = 1.7 eV on Mn: Mn, majority 1.00 × 3, 0.99, 0.98 and minority 0.08, 0.04, 0.03 × 2, 0.02.", "The band gap is indirect, from the zone-boundary point k = (0, 0, 0.5) to Γ. The least direct gap lies at Γ. Here k is in the reciprocal axes of the conventional cell."]}, "run_times": {"relaxation_and_ground_state": ["The learned potential PET-OMat, first guess at the structure, which DFT may not use (14 atoms): 11 s on 4 vCPUs (AMD EPYC).", "r²SCAN+U single point, 9 runs (spin-polarised): from 15 s (14 atoms, 32 k-points, light settings) to 31 s (28 atoms, 16 k-points, light settings) on 4 vCPUs (Intel Xeon), summing to 3.3 min.", "r²SCAN+U single point, 13 runs (spin-polarised): from 9 s (28 atoms, 24 k-points, light settings) to 25 s (28 atoms, 64 k-points, light settings) on 16 vCPUs (Intel Xeon), summing to 3.4 min.", "r²SCAN+U relaxation, 5 runs (14 atoms, spin-polarised): from 6 s (48 k-points, 2 steps) to 24 s (60 k-points, 8 steps) on 16 vCPUs (Intel Xeon), summing to 67 s.", "r²SCAN+U single point with band energies, 2 runs (14 atoms, 189 k-points, spin-polarised): 37 s (bands at 18 k-points) and 39 s (bands at 105 k-points) on 16 vCPUs (Intel Xeon).", "Together these used 1.8 vCPU-hours."]}}